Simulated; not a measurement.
{"film": "W", "face": "W(110)", "precursor": "W(CH3)6", "co_reactants": ["NH3", "H2"], "about": "A calculated cycle of thermal atomic layer deposition (ALD), in growth on one face of the film itself, so it says nothing of nucleation on another material. Its values are calculated, and use a measurement only where they say so. The precursor and the process may never have been tried, and volatility wasn't calculated. * marks an adsorbed species, (g) a gas and (s) a solid. Formulas show which atoms are joined, and no multiple bonds.", "caveat": "In rev-vdW-DF2's tests of this slab with Cl, CO and an adatom, a finer k-mesh than the energies' moved an energy of adsorption by up to 0.04 eV (2.1%), a wider cell (where the site was the same) by 0.010 eV (0.5%), and more held layers by 0.02 eV (0.8%), where the percentages are of those energies' mean size.", "series": ["Thermal ALD on W(110) with NH3 and then H2, in which the metal's precursor changes", "Thermal ALD on W(110) from W(CH3)6, in which the co-reactant changes", "Thermal ALD from W(CH3)6 and NH3 and then H2, in which the film or its face changes"], "conditions": "W(CH3)6 at 10 Pa for 2 s, then NH3 at 100 Pa for 10 s, then H2 at 100 Pa for 10 s, each followed by 5 s in vacuum.", "method": {"slab": "The slab was cut from the crystal at rev-vdW-DF2's lattice (a = 3.172 Å), and is 6.7 Å thick, with its lowest 50% of atoms held.", "dft": "Plane-wave PAW DFT in our DFT code. Each adsorbed fragment and each step was calculated alone on a slab about 11 to 14 Å wide. Learned potentials proposed poses and paths, and rev-vdW-DF2 gave the structures and the adsorbates' harmonic vibrations. r²SCAN+rVV10, optB88-vdW and RPBE are single points on those. optB88-vdW is close kin to rev-vdW-DF2, so their agreement shows little. RPBE has no dispersion, and can leave a molecule unbound on those structures, which acts as a false barrier to its landing, so its kinetics means little for bulky precursors.", "network": "The steps were listed by rule: the loss of each ligand, the scissions of small fragments, chosen transfers of H and of ligands, and the ways to volatile products. A step outside that list may be faster. A metal complex or silane that any of our cycles doses is taken only in the pose in which it lands, even where a step makes it on the face. Some have a form that is lower by 0.2 to about 2 eV, so such a step can be far too slow. No step here joins C* to C2*, which can matter. ", "rates": "Harmonic transition-state theory, on the adsorbates' own modes less a saddle's lowest, with those under 50 cm⁻¹ raised to that, and ideal gases with their full entropy. There's no tunnelling, and equivalent paths count once. Diffusion and a molecule's landing in its adsorbed state are assumed to have no barrier. An atom joins or leaves a solid, with no barrier, as a bare adatom. On a flat face a lone one usually lies well above the solid, so the last ligand may leave more easily at a real step or island. A metal atom can also do so with one of the face's O, as at a kink, and in a further run with one halogen. Either can give etching, which may or may not be real. Where DFT's layers of a compound film's own elements, or of Al or Zn, gather into islands, atoms also pass straight between those and the solids, which can speed etching as well as growth, though a step's values are a lone adatom's. Other atoms first have to leave theirs.", "simulation": "Our own mean-field rate equations, with 15 sites a nm² and nothing fitted to measurements, ran from the clean face for up to 100 cycles. Residues can go on building up for thousands, so even a growth that isn't marked as still changing may later fall, or stop. By-products never return, one with a metal, Si or B but no C or H leaves no faster than its vapour pressure in that functional allows (where it isn't also a reactant, and the calculated solids and 100 Pa of O2 can make it up; RPBE's is often many powers of ten above the others', and can give false etching), and the face keeps its structure. In a cycle, residues stay on top and block the face, and a solid that their chemical potentials favour is only noted. The precursor was also run by itself, on the steps that all its cycles on this face share, and once more with its metal's carbides, nitrides, oxides and phosphides free to grow and one atomic layer of the film within reach. Any carbon of its own can also become graphite, with no barrier, in a third such run, and in no other. In those three its own O, and its N except on a nitride, are crowded as its other fragments are. No other solid has a surface of its own, so the model can miss the growth of an oxide that ends a real window. The cycles ended sooner only where they repeated exactly, or were very slow to integrate. Any others are marked as still changing if their deposit varied by over 5% plus 0.005 atoms a nm² in the last 30, unless they swing. A swing's mean can depend on the time steps. Bare foreign adatoms that are under 1e-20 a site name no solid, unless the face also holds islands of them, or bare carbon chains.", "crowding": "A fragment's binding weakens as in DFT's layers of it, or of one with the same two or more atoms other than H, and steeply beyond the densest, which a small cell can make too sharp for a large ligand. Any other, and NH3, is raised by the layer's spreading pressure times its van der Waals footprint, and if it's volatile by at most its binding. Any attraction in DFT's layers is left out, unless single atoms gather into islands. A gas with a calculated vapour pressure counts as volatile above 1e-4 Pa, a sharp switch that can itself start or stop the growth. Only this cycle's own layers lend their curves, so another cycle on this face may crowd the same fragment differently. A molecule that may lie on top of the layer takes almost no room, so one that evaporates slowly can pile up past a layer. A metal complex's saddle is raised as its reactants are, and any other by the mean of its two sides. There are no hydrogen bonds between unlike species, so NH3 and H2O are hindered too much. In 5678 of our rev-vdW-DF2 calculations of a fragment or a saddle in a layer of another, made after this rule was chosen, the mean rise was 0.52 eV, and 0.80 eV by this rule, whose mean error was 0.50 eV (77% of the rises' mean size). 40% of those layers were of O, CO, Cl or F, and 75% on pure metals. A full layer can jam, since a step's products need their whole size in it, which can give a false lack of growth. Growth can be very sensitive to those sizes: making one residue 7% smaller cut one cycle's a hundredfold, and giving fragments that differ only in H their own sizes, in place of one, moved some onsets by over 200 K, in several functionals alike. The model also assumes that H crowds only H, that bare metal atoms crowd only each other, that a co-reactant's own O, N, halogen, Si, B, Al or Zn species crowd only each other (but for O beside a halide or oxide precursor), and that all the rest crowd each other. In DFT's layers those groups do crowd each other. The assumption stands in for a real layer's defects and for reactions on top of it, so the groups' amounts can add up to more than a real face holds. One further run has a single group."}, "checks_against_measurements": ["This model missed our pass mark against published processes (70% of each outcome right, and temperatures within 50 K, better than guessing their median and 75% in order). So did an earlier version, whose cases guided its changes. It ran at its own doses, on flat faces, and is fitted to no case, but wasn't built blind to any. Growth counted, self-limited or not, at any temperature that the paper tried, unless one foreign solid stayed favoured. The figures are rev-vdW-DF2's. Its new cases are too few for a pass. Of 6 processes that grew the metal, it grew it in 3, but all of those are just old cases with one more dose. In 6 that grew an oxide or a nitride, it grew no metal, but nothing else either. For 7 precursors, its temperatures of decomposition were a mean 219 K from the published ones (42% of the absolute temperature; +162 K with its sign), or 120 K (23%; +40 K) if their carbon can become graphite, against 85 K for guessing their median. Many of the published ones are only upper bounds, and one is disputed. On the old cases, which are no test of the changes, it grew the metal in 19 of the 24 that did (RPBE in 4, and rev-vdW-DF2 in 2 if every adsorbate crowds every other), and wrongly in 3 of the 11 that didn't. It was off by 78 K (16%; +58 K) in 18 lowest reported temperatures of growth, against 47 K for guessing, and by 267 K (50%; +255 K) in 8 of decomposition, or 126 K (24%; +37 K) with graphite, against 86 K. Temperatures outside 50 to 650 °C count as those ends, and without graphite 9 of the 15 precursors didn't decompose below 650 °C. Most of the processes that grew the metal burn the ligands of Ru, Rh or Ir, and none confirms the model's growth from a chloride, or of a silicide or an aluminide.", "The model also missed our pass mark on published processes for Co, Cu, Ni, Pt, W and four nitrides, with no silicide or aluminide among them. They were listed beforehand, but the model was then changed after runs on closely related cycles, and a few weren't calculated. In rev-vdW-DF2 it grew the metal in 13 of 15 that did (7 if every adsorbate crowds every other, and 4 in RPBE), though two of those were only a Cu precursor's own decomposition. The count stayed at 13 until more of nitrogen's steps were added, which made it 14, but that came after these results had been seen, so the gain is no test. It grew the metal in just 2 of 12 more that had been set aside as poorer tests. It grew a conducting nitride in 2 of 10 that did, and only from 450 °C. Of 28 that gave an oxide, another nitride or nothing, it wrongly grew the conductor in 11 (4 with that crowding), and nothing in 14. With O₂ or O₃ as the only co-reactant, all 12 processes of Co, Cu, Ni and W really gave oxides, but it gave the metal in 7. It was off by a mean 122 K (23% of the absolute temperature; +89 K with its sign) in 11 lowest reported temperatures of growth, most of all on the nitrides, against 79 K for guessing their median. In 11 temperatures of decomposition, many only bounds and none on Cu or Ni, it was off by 264 K (51%; +264 K), or 135 K (26%; +84 K) with graphite, against 66 K. Those figures count as 650 °C the 2 that didn't grow below that, and the 7 that didn't decompose (1 with graphite).", "Against the tabulated enthalpies of 26 whole reactions of 12 precursors (halides, carbonyls and RuO₄), for each molecule of precursor, the mean absolute error was 1.57 eV (47% of the mean size) in rev-vdW-DF2, 1.59 (47%) in r²SCAN+rVV10, 1.94 (57%) in optB88-vdW and 1.76 (52%) in RPBE. Every one was too far uphill in every method, so the methods' spread doesn't show this error. VASP repeated three of them in all but RPBE, and was a further 0.05 to 0.36 eV uphill (2% to 13% of the error). In rev-vdW-DF2, 93 differences between them of over 0.3 eV (5.1 on average) were 15% off, and 95% had the right sign. So rev-vdW-DF2 missed our pass mark (0.5 eV and 15%). For 3 that burn two precursors' ligands, the mean absolute error was 5.53 eV (8.9% of the mean size) in rev-vdW-DF2, 4.46 (7.1%) in r²SCAN+rVV10, 5.67 (9.1%) in optB88-vdW and 4.88 (7.8%) in RPBE. So rev-vdW-DF2 missed our pass mark (the same).", "Against 15 barriers of small molecules on Ru, Rh, Ir and NiAl, derived from measurements (three are those of functionals that match molecular beams, one of them RPBE), the mean absolute error was 0.41 eV (46% of the mean size) in rev-vdW-DF2, 0.50 (55%) in r²SCAN+rVV10, 0.35 (39%) in optB88-vdW and 0.16 (18%) in RPBE. On average rev-vdW-DF2 put the 7 from the gas 0.56 eV (77%) too low, the 5 splittings on the surface 0.29 eV (31%) too low and the 3 recombinations 0.28 eV (22%) too high. In rev-vdW-DF2, 29 differences between them of over 0.2 eV (0.87 on average) were 58% off, and 86% had the right sign. So rev-vdW-DF2 missed our pass mark (0.2 eV and 25%, with differences under 50% off and 85% right in sign). RPBE met it. Trends between faces are barely tested. No measured case had a halogen, a precursor or a large ligand, or was on Mo or a silicide.", "Against 9 binding energies of H, O and small molecules on Ru, Rh and Ir, derived from measurements, the mean absolute error was 0.33 eV (29% of the mean size) in rev-vdW-DF2, 0.49 (43%) in r²SCAN+rVV10, 0.33 (29%) in optB88-vdW and 0.29 (25%) in RPBE. In rev-vdW-DF2, all of them were too strong. RPBE's error is mostly that of NH₃ and two alkanes, which it binds too weakly or not at all. In rev-vdW-DF2, 7 differences between them of over 0.2 eV (0.61 on average) were 25% off, and 100% had the right sign. So rev-vdW-DF2 missed our pass mark (0.2 eV and 25%, with differences under 50% off and 85% right in sign). Trends between faces are barely tested. No measured case had a halogen, a precursor or a large ligand, or was on Mo or a compound."], "this_network": {"fragments": 39, "steps": {"with a saddle": 58, "with no saddle on their lowest proposed path": 1, "with an estimated top": 3}, "layers": 11}, "how_steps_are_given": "Each functional's list is the reaction energy and the barrier (electronic, in eV), and log10 of the rate constant per second at 200, 300 and 400 °C. All are for the bare face, and count from reactants that lie apart, so crowding changes them. A rate is the constant times each reactant's coverage, and a landing's is for one site at its dose's pressure. The bonds and the prefactor are rev-vdW-DF2's, and the prefactor goes with the electronic barrier at 300 °C. The lists of fastest steps rank only scissions, chosen transfers and desorption, and not additions or most other reverse steps, which may be faster.", "cycle": {"simulation": "rev-vdW-DF2's at 400 °C", "outcome": "no growth of W, with solid WC favoured", "route": "A closed route for one unit of film, which doesn't run at any useful rate. It's pieced together from the commonest steps in any of that simulation's cycles, with a preference for taking up a co-reactant and for ordinary by-products. On balance this route takes up no H2.", "net": {"reaction": "W(CH3)6(g) + 6 NH3(g) → W(s) + 6 HCN(g) + 15 H2(g)", "electronic energy, and free energy at 200, 300 and 400 °C with each gas at 1 bar, in eV": {"rev-vdW-DF2": [12.03, 0.55, -1.2, -2.99], "r²SCAN+rVV10": [14.01, 2.54, 0.79, -1.0], "optB88-vdW": [11.58, 0.1, -1.65, -3.43], "RPBE": [11.4, -0.08, -1.83, -3.62]}, "agreement": "The functionals disagree on the sign at 300 °C, where they differ by up to 2.62 eV, or 192% of its mean size.", "by_other_methods": {"about": "Enthalpy at 298 K, partly from measurement. The gases and the solid's free atoms are in each method, in Gaussians, with rev-vdW-DF2's vibrations. The atoms condense by their elements' measured enthalpies of sublimation (CRC Handbook, 2000), and a compound forms from its elements in rev-vdW-DF2. It has no spin–orbit coupling, whose lowering of a heavy atom would put deposition further downhill. No rate or simulation uses it. Against the tabulated enthalpies of 12 reductions of gaseous halides and oxides by H₂, the mean absolute error was 0.46 eV (20% of the mean size) in ωB97M-V, 0.55 (23%) in ωB97M(2) and 0.35 (15%) in CCSD(T). So ωB97M-V missed our pass mark (0.5 eV and 15%). On the 26 reactions by which the slabs' methods were checked, the mean absolute error was 0.72 eV (21% of the mean size) in ωB97M-V, 0.85 (25%) in ωB97M(2) and 0.32 (9.4%) in CCSD(T). On the 3 that burn ligands, the mean absolute error was 1.68 eV (2.7% of the mean size) in ωB97M-V, 1.68 (2.7%) in ωB97M(2) and 0.32 (2.1%) in CCSD(T) (on the 1 that gave a value). No scored case had Rh or Ir.", "enthalpy_at_25_°C_eV": {"CCSD(T)": 8.36, "ωB97M-V": 9.2, "ωB97M(2)": 9.11}}}, "doses": [{"dose": "W(CH3)6", "sum": "W(CH3)6(g) → W(s) + 9 H2(g) + 3 C2*", "steps": [{"step": "W(CH3)6(g) → W(CH3)6*", "rev-vdW-DF2": [-0.84, 0.0, 3.7, 3.6, 3.6], "r²SCAN+rVV10": [-1.05, 0.0, 3.7, 3.6, 3.6], "optB88-vdW": [-0.88, 0.0, 3.7, 3.6, 3.6], "RPBE": [0.32, 0.32, -3.2, -2.5, -2.0]}, {"step": "W(CH3)6* → W(CH3)5* + CH3*", "rev-vdW-DF2": [-4.26, 0.04, 11.7, 11.7, 11.8], "r²SCAN+rVV10": [-4.71, 0.02, 12.0, 12.0, 12.0], "optB88-vdW": [-3.77, 0.09, 11.2, 11.3, 11.4], "RPBE": [-3.08, 0.17, 10.4, 10.6, 10.8], "bonds_at_the_saddle": "W–C 2.31 Å", "log10_prefactor": 12.1}, {"step": "W(CH3)5* → W(CH3)4* + CH3*", "note": "Its lowest proposed path had no saddle. Any further barrier is the height of a pose on that path over the lowest one.", "rev-vdW-DF2": [-0.69, 0.07, 12.4, 12.5, 12.6], "r²SCAN+rVV10": [-0.83, 0.05, 12.6, 12.6, 12.7], "optB88-vdW": [-0.68, 0.04, 12.6, 12.7, 12.7], "RPBE": [-0.68, 0.0, 13.0, 13.0, 13.0], "log10_prefactor": 13.1}, {"step": "W(CH3)4* → W(CH3)3* + CH3*", "rev-vdW-DF2": [-0.65, 0.05, 12.5, 12.6, 12.7], "r²SCAN+rVV10": [-0.73, 0.03, 12.7, 12.8, 12.8], "optB88-vdW": [-0.64, 0.06, 12.5, 12.5, 12.6], "RPBE": [-0.88, 0.04, 12.6, 12.7, 12.7], "bonds_at_the_saddle": "W–C 2.95 Å", "log10_prefactor": 13.0}, {"step": "W(CH3)3* → W(CH3)2* + CH3*", "rev-vdW-DF2": [-0.95, 0.19, 10.7, 11.0, 11.3], "r²SCAN+rVV10": [-1.1, 0.2, 10.6, 10.9, 11.2], "optB88-vdW": [-0.83, 0.18, 10.8, 11.1, 11.4], "RPBE": [-0.74, 0.22, 10.4, 10.8, 11.1], "bonds_at_the_saddle": "W–C 2.71 Å", "log10_prefactor": 12.7}, {"step": "W(CH3)2* → W(CH2)(CH3)* + H*", "rev-vdW-DF2": [-0.2, 0.4, 10.0, 10.6, 11.0], "r²SCAN+rVV10": [-0.32, 0.43, 9.7, 10.3, 10.8], "optB88-vdW": [-0.07, 0.43, 9.7, 10.3, 10.8], "RPBE": [-0.02, 0.44, 9.6, 10.2, 10.7], "bonds_at_the_saddle": "C–H 1.62 Å", "log10_prefactor": 14.1}, {"step": "W(CH2)(CH3)* → W(CH3)* + CH2*", "rev-vdW-DF2": [0.05, 0.59, 8.0, 9.2, 10.0], "r²SCAN+rVV10": [0.03, 0.58, 8.1, 9.3, 10.1], "optB88-vdW": [-0.04, 0.51, 8.9, 9.9, 10.6], "RPBE": [-0.25, 0.35, 10.6, 11.3, 11.8], "bonds_at_the_saddle": "W–C 2.98 Å", "log10_prefactor": 14.4}, {"step": "W(CH3)* → W* + CH3*", "rev-vdW-DF2": [-0.37, 0.3, 8.1, 8.6, 9.0], "r²SCAN+rVV10": [-0.42, 0.36, 7.4, 8.1, 8.5], "optB88-vdW": [-0.25, 0.35, 7.6, 8.2, 8.6], "RPBE": [-0.01, 0.62, 4.7, 5.8, 6.6], "bonds_at_the_saddle": "W–C 2.70 Å", "log10_prefactor": 11.3}, {"step": "CH3* → CH2* + H*", "times": "5", "rev-vdW-DF2": [-0.43, 0.58, 8.4, 9.3, 10.0], "r²SCAN+rVV10": [-0.52, 0.62, 8.0, 8.9, 9.6], "optB88-vdW": [-0.39, 0.6, 8.1, 9.1, 9.7], "RPBE": [-0.39, 0.62, 8.0, 9.0, 9.7], "bonds_at_the_saddle": "C–H 1.69 Å", "log10_prefactor": 14.4}, {"step": "CH2* → CH* + H*", "times": "6", "rev-vdW-DF2": [-0.88, 0.18, 11.9, 12.1, 12.2], "r²SCAN+rVV10": [-1.08, 0.09, 12.8, 12.9, 12.9], "optB88-vdW": [-0.86, 0.22, 11.4, 11.7, 11.9], "RPBE": [-0.92, 0.15, 12.2, 12.3, 12.5], "bonds_at_the_saddle": "C–H 1.46 Å", "log10_prefactor": 13.7}, {"step": "CH* → C* + H*", "times": "6", "rev-vdW-DF2": [0.11, 1.28, 0.6, 2.8, 4.4], "r²SCAN+rVV10": [0.01, 1.27, 0.7, 2.9, 4.4], "optB88-vdW": [0.17, 1.33, 0.1, 2.3, 4.0], "RPBE": [0.25, 1.32, 0.2, 2.5, 4.1], "bonds_at_the_saddle": "C–H 1.58 Å", "log10_prefactor": 14.1}, {"step": "2 C* → C2*", "times": "3", "rev-vdW-DF2": [-0.17, 1.71, -4.8, -1.7, 0.5], "r²SCAN+rVV10": [-0.07, 1.87, -6.5, -3.1, -0.7], "optB88-vdW": [-0.24, 1.65, -4.1, -1.1, 1.0], "RPBE": [-0.37, 1.5, -2.5, 0.2, 2.2], "bonds_at_the_saddle": "C–C 2.04 Å", "log10_prefactor": 13.4}, {"step": "2 H* → H2*", "times": "9", "rev-vdW-DF2": [1.03, 1.07, 2.5, 4.6, 6.0], "r²SCAN+rVV10": [1.21, 1.23, 0.6, 3.0, 4.8], "optB88-vdW": [1.0, 1.05, 2.8, 4.7, 6.1], "RPBE": [1.01, 1.06, 2.7, 4.7, 6.1], "bonds_at_the_saddle": "H–H 1.05 Å", "log10_prefactor": 14.0}, {"step": "H2* → H2(g)", "times": "9", "rev-vdW-DF2": [0.43, 0.43, 10.3, 11.0, 11.5], "r²SCAN+rVV10": [0.58, 0.58, 8.8, 9.7, 10.4], "optB88-vdW": [0.37, 0.37, 11.0, 11.5, 11.9], "RPBE": [0.25, 0.25, 12.2, 12.6, 12.8], "log10_prefactor": 14.8}, {"step": "W* → W(s)", "reaction_energy_eV": {"rev-vdW-DF2": -1.3, "r²SCAN+rVV10": -1.36, "optB88-vdW": -1.22, "RPBE": -1.2}}]}, {"dose": "NH3", "sum": "6 NH3(g) + 3 C2* → 6 HCN(g) + 6 H2(g)", "steps": [{"step": "NH3(g) → NH3*", "times": "6", "rev-vdW-DF2": [-1.21, 0.0, 5.3, 5.2, 5.2], "r²SCAN+rVV10": [-1.33, 0.0, 5.3, 5.2, 5.2], "optB88-vdW": [-1.2, 0.0, 5.3, 5.2, 5.2], "RPBE": [-0.76, 0.0, 5.3, 5.2, 5.2]}, {"step": "C2* → 2 C*", "times": "3", "rev-vdW-DF2": [0.17, 1.89, -6.3, -2.8, -0.4], "r²SCAN+rVV10": [0.07, 1.94, -6.9, -3.3, -0.8], "optB88-vdW": [0.24, 1.89, -6.3, -2.8, -0.4], "RPBE": [0.37, 1.86, -6.0, -2.6, -0.2], "bonds_at_the_saddle": "C–C 2.04 Å", "log10_prefactor": 13.8}, {"step": "NH3* + N* → NH2* + NH*", "times": "6", "rev-vdW-DF2": [-0.66, 0.54, 7.7, 8.4, 8.9], "r²SCAN+rVV10": [-0.66, 0.58, 7.2, 8.0, 8.6], "optB88-vdW": [-0.64, 0.56, 7.4, 8.2, 8.7], "RPBE": [-0.48, 0.65, 6.5, 7.4, 8.1], "bonds_at_the_saddle": "N–H 1.23 Å, N–H 1.42 Å", "log10_prefactor": 13.1}, {"step": "NH2* → NH* + H*", "times": "6", "rev-vdW-DF2": [-0.98, 0.58, 9.0, 9.8, 10.3], "r²SCAN+rVV10": [-1.17, 0.51, 9.7, 10.3, 10.8], "optB88-vdW": [-0.92, 0.66, 8.1, 9.0, 9.7], "RPBE": [-0.89, 0.66, 8.2, 9.1, 9.7], "bonds_at_the_saddle": "N–H 1.23 Å", "log10_prefactor": 14.8}, {"step": "NH* → H* + N*", "times": "12", "rev-vdW-DF2": [-0.22, 1.24, 1.7, 3.7, 5.2], "r²SCAN+rVV10": [-0.34, 1.28, 1.3, 3.4, 4.9], "optB88-vdW": [-0.2, 1.29, 1.2, 3.3, 4.8], "RPBE": [-0.24, 1.24, 1.7, 3.7, 5.2], "bonds_at_the_saddle": "N–H 1.36 Å", "log10_prefactor": 14.7}, {"step": "C* + N* → CN*", "times": "6", "rev-vdW-DF2": [0.63, 2.13, -9.4, -5.5, -2.7], "r²SCAN+rVV10": [0.75, 2.32, -11.5, -7.2, -4.2], "optB88-vdW": [0.63, 2.11, -9.2, -5.3, -2.6], "RPBE": [0.54, 2.02, -8.2, -4.5, -1.9], "bonds_at_the_saddle": "C–N 1.85 Å", "log10_prefactor": 13.3}, {"step": "CN* + H* → HCN*", "times": "6", "rev-vdW-DF2": [0.06, 1.25, 0.4, 2.7, 4.3], "r²SCAN+rVV10": [0.16, 1.4, -1.2, 1.3, 3.2], "optB88-vdW": [0.03, 1.25, 0.4, 2.7, 4.3], "RPBE": [0.04, 1.28, 0.0, 2.4, 4.1], "bonds_at_the_saddle": "C–H 1.61 Å", "log10_prefactor": 13.6}, {"step": "HCN* → HCN(g)", "times": "6", "rev-vdW-DF2": [3.62, 3.62, -20.9, -14.3, -9.6], "r²SCAN+rVV10": [4.06, 4.06, -25.6, -18.1, -12.9], "optB88-vdW": [3.44, 3.44, -19.0, -12.7, -8.3], "RPBE": [2.87, 2.87, -12.9, -7.7, -4.0], "log10_prefactor": 17.5}, {"step": "2 H* → H2*", "times": "6", "values": "as above"}, {"step": "H2* → H2(g)", "times": "6", "values": "as above"}]}]}, "competing_reactions": {"fastest_steps_of_each_reactant_and_ligand": {"W(CH3)6*": [{"step": "W(CH3)6* → W(CH3)5* + CH3*", "values": "as above"}, {"step": "W(CH3)6* → W(CH2)(CH3)5* + H*", "rev-vdW-DF2": [-3.23, 0.41, 9.3, 9.9, 10.2], "r²SCAN+rVV10": [-3.65, 0.43, 9.1, 9.7, 10.1], "optB88-vdW": [-2.73, 0.47, 8.7, 9.3, 9.8], "RPBE": [-1.92, 0.58, 7.5, 8.3, 9.0], "bonds_at_the_saddle": "C–H 1.49 Å", "log10_prefactor": 13.5}, {"step": "W(CH3)6* + H* → W(CH3)5* + CH4*", "note": "Its top isn't a converged saddle, but is held where a learned potential's was. In DFT further bonds parted beyond its top.", "rev-vdW-DF2": [-3.4, 0.3, 9.3, 9.8, 10.2], "r²SCAN+rVV10": [-3.56, 0.31, 9.2, 9.7, 10.1], "optB88-vdW": [-3.08, 0.32, 9.1, 9.7, 10.1], "RPBE": [-2.66, 0.39, 8.3, 9.0, 9.5], "log10_prefactor": 12.5}, {"step": "W(CH3)6* → W(CH3)6(g)", "rev-vdW-DF2": [0.84, 0.84, 7.5, 9.0, 10.0], "r²SCAN+rVV10": [1.05, 1.05, 5.2, 7.1, 8.4], "optB88-vdW": [0.88, 0.88, 7.1, 8.7, 9.7], "RPBE": [-0.32, 0.0, 13.0, 13.1, 13.1], "log10_prefactor": 16.4}], "NH3*": [{"step": "NH3* + N* → NH2* + NH*", "values": "as above"}, {"step": "NH3* → NH2* + H*", "rev-vdW-DF2": [-0.87, 0.86, 4.8, 6.1, 7.0], "r²SCAN+rVV10": [-1.01, 0.85, 4.9, 6.1, 7.0], "optB88-vdW": [-0.84, 0.92, 4.1, 5.5, 6.5], "RPBE": [-0.72, 1.0, 3.3, 4.8, 5.9], "bonds_at_the_saddle": "N–H 1.33 Å", "log10_prefactor": 13.6}, {"step": "NH3* → NH3(g)", "rev-vdW-DF2": [1.21, 1.21, 3.5, 5.5, 6.9], "r²SCAN+rVV10": [1.33, 1.33, 2.2, 4.4, 6.0], "optB88-vdW": [1.2, 1.2, 3.6, 5.6, 7.0], "RPBE": [0.76, 0.76, 8.3, 9.5, 10.3], "log10_prefactor": 16.2}], "H2*": [{"step": "H2* → 2 H*", "rev-vdW-DF2": [-1.03, 0.04, 13.0, 13.1, 13.0], "r²SCAN+rVV10": [-1.21, 0.02, 13.0, 13.1, 13.1], "optB88-vdW": [-1.0, 0.06, 12.9, 12.9, 12.9], "RPBE": [-1.01, 0.05, 13.0, 13.0, 13.0], "bonds_at_the_saddle": "H–H 1.05 Å", "log10_prefactor": 13.4}, {"step": "H2* → H2(g)", "values": "as above"}], "CH3*": [{"step": "CH3* → CH2* + H*", "values": "as above"}, {"step": "CH3* → CH3(g)", "rev-vdW-DF2": [2.71, 2.71, -11.5, -6.5, -3.1], "r²SCAN+rVV10": [2.76, 2.76, -11.9, -6.9, -3.4], "optB88-vdW": [2.58, 2.58, -10.0, -5.3, -2.1], "RPBE": [2.09, 2.09, -4.8, -1.1, 1.5], "log10_prefactor": 17.3}]}, "the_precursor_alone": {"about": "One dose and purge of the precursor on the clean face at 400 °C, in rev-vdW-DF2's simulation.", "gases_given_off_less_taken_up_per_nm2": {"H2(g)": 21, "W(CH3)6(g)": -2.3, "CH4(g)": 0.006}, "left_on_each_nm2": {"C2*": 7.0}, "one_of_its_routes": "W(CH3)6(g) → W(s) + 9 H2(g) + 3 C2*", "steps": [{"step": "W(CH3)6(g) → W(CH3)6*", "values": "as above"}, {"step": "W(CH3)6* → W(CH3)5* + CH3*", "values": "as above"}, {"step": "W(CH3)5* → W(CH3)4* + CH3*", "values": "as above"}, {"step": "W(CH3)4* → W(CH3)3* + CH3*", "values": "as above"}, {"step": "W(CH3)3* → W(CH3)2* + CH3*", "values": "as above"}, {"step": "W(CH3)2* → W(CH2)(CH3)* + H*", "values": "as above"}, {"step": "W(CH2)(CH3)* → W(CH3)* + CH2*", "values": "as above"}, {"step": "W(CH3)* → W(CH2)* + H*", "rev-vdW-DF2": [-0.41, 0.39, 8.5, 9.0, 9.4], "r²SCAN+rVV10": [-0.53, 0.47, 7.7, 8.3, 8.8], "optB88-vdW": [-0.24, 0.49, 7.5, 8.1, 8.6], "RPBE": [0.02, 0.7, 5.2, 6.3, 7.1], "bonds_at_the_saddle": "C–H 1.56 Å", "log10_prefactor": 12.5}, {"step": "W(CH2)* → W* + CH2*", "rev-vdW-DF2": [-0.39, 0.22, 10.5, 10.8, 11.1], "r²SCAN+rVV10": [-0.41, 0.2, 10.6, 11.0, 11.2], "optB88-vdW": [-0.41, 0.21, 10.5, 10.9, 11.2], "RPBE": [-0.43, 0.22, 10.4, 10.8, 11.1], "bonds_at_the_saddle": "W–C 3.13 Å", "log10_prefactor": 12.8}, {"step": "CH3* → CH2* + H*", "times": "4", "values": "as above"}, {"step": "CH2* → CH* + H*", "times": "6", "values": "as above"}, {"step": "CH* → C* + H*", "times": "6", "values": "as above"}, {"step": "2 C* → C2*", "times": "3", "values": "as above"}, {"step": "2 H* → H2*", "times": "9", "values": "as above"}, {"step": "H2* → H2(g)", "times": "9", "values": "as above"}, {"step": "W* → W(s)", "values": "as above"}]}, "by_thermodynamics": {"about": "Each reactant's most favourable overall reaction by itself or with the film, whatever its rate, among the calculated solids and this network's gases, by rev-vdW-DF2's free energy at 300 °C.", "W(CH3)6": {"reaction": "5 W(s) + W(CH3)6(g) → 6 WC(s) + 9 H2(g)", "electronic energy, and free energy at 200, 300 and 400 °C with each gas at 1 bar, in eV": {"rev-vdW-DF2": [-3.92, -9.65, -10.49, -11.33], "r²SCAN+rVV10": [-2.99, -8.71, -9.55, -10.39], "optB88-vdW": [-3.48, -9.2, -10.04, -10.88], "RPBE": [-1.57, -7.3, -8.13, -8.98]}, "agreement": "The functionals agree on the sign at 300 °C, where they differ by up to 2.36 eV, or 25% of its mean size."}, "NH3": {"reaction": "2 W(s) + NH3(g) → W2N(s) + 3/2 H2(g)", "electronic energy, and free energy at 200, 300 and 400 °C with each gas at 1 bar, in eV": {"rev-vdW-DF2": [0.04, -0.4, -0.43, -0.46], "r²SCAN+rVV10": [0.22, -0.22, -0.25, -0.29], "optB88-vdW": [-0.04, -0.48, -0.51, -0.54], "RPBE": [0.71, 0.27, 0.24, 0.21]}, "agreement": "The functionals disagree on the sign at 300 °C, where they differ by up to 0.75 eV, or 210% of its mean size."}, "H2": "none"}, "decomposition_in_the_gas": {"method": "Single points in Gaussian bases in our DFT code, on PBE0-D3(BJ) structures, for the single steps that a search with the learned potential OrbMol-v2 found likeliest. Saddles have transition-state theory's rates, and bonds that break without one a ceiling, from rejoining at every collision. The rates are for 10 Pa of the vapour in 100 Pa of N2, and are forward ones alone, so less is lost where the products rejoin. Surfaces, chains and routes of several steps aren't counted, and can be far faster. Against 5 measured rates of silanes' and aluminium alkyls' eliminations at high pressure, the rates were off by a mean factor of 18.1 in ωB97M-V, 19.8 in PBE0-D3(BJ) and 86.0 in r²SCAN-D4. As free-energy barriers, in ωB97M-V, 8 differences between them of over 0.2 eV (0.68 on average) were 29% off, and 100% had the right sign. So ωB97M-V missed our pass mark (tenfold, with differences under 50% off and 85% right in sign). No transition metal's rate was checked, nor the slowing at low pressure. These rates aren't in the simulation.", "W(CH3)6": {"fastest_at_400_°C": "W(CH3)6 → W(CH3)5 + CH3", "log10 of a ceiling on the calculated channels' forward rate per second at 200, 300 and 400 °C": {"ωB97M-V": [3.1, 5.5, 6.3], "PBE0-D3(BJ)": [3.7, 5.7, 6.4], "r²SCAN-D4": [4.3, 5.9, 6.5], "ωB97M(2)": [1.8, 4.8, 6.1], "CCSD(T)": [2.6, 5.3, 6.2]}}, "NH3": {"fastest_at_400_°C": "NH3 → NH2 + H", "log10 of a ceiling on the calculated channels' forward rate per second at 200, 300 and 400 °C": {"ωB97M-V": [-38.2, -29.6, -23.6], "PBE0-D3(BJ)": [-36.8, -28.6, -22.7], "r²SCAN-D4": [-36.3, -28.1, -22.3], "ωB97M(2)": [-38.4, -29.8, -23.8], "CCSD(T)": [-37.9, -29.4, -23.5]}}, "H2": {"fastest_at_400_°C": "H2 → 2 H", "log10 of a ceiling on the calculated channels' forward rate per second at 200, 300 and 400 °C": {"ωB97M-V": [-39.8, -31.6, -25.8], "PBE0-D3(BJ)": [-38.0, -30.1, -24.5], "r²SCAN-D4": [-39.4, -31.3, -25.6], "ωB97M(2)": [-39.8, -31.6, -25.8], "CCSD(T)": [-40.2, -31.9, -26.1]}}}}, "simulated_growth": {"about": "Simulated every 25 °C. Growth is the metal's atoms a nm² in the last cycle, and counts from 0.15. It's unlimited, as in chemical vapour deposition, if it's over 30 or if a dose of the precursor by itself still deposits over a quarter as much after 200 to 1,900 s of it, on the shared steps, which lack any traps or routes that this cycle's add. That deposit may then still be changing, by tenfold or more. What one reactant deposits otherwise is named at about that share, and etching is a net loss of the metal. Such rates assume an endless supply of gas. Self-limited growth needn't be saturated, since the cycle may clear the residues that stop a reactant by itself. A window is where growth is self-limited, the metal's share of the deposit is within 9 at.% of the film's, the precursor doesn't go on depositing with its residues, and no foreign solid is named. One is named only if it's favoured at the end of every dose (in unlimited growth, of the precursor's), among the elements and the incomplete set of compounds, nearly all binary, that were calculated. The face also has to hold over one atom a nm² of each of its foreign elements, even if only in whole ligands, so a solid may be favoured within a window too. Of several, the one that gains most for each of its atoms is named, though another may be more stable. All four functionals put every checked deposition from a halide, a carbonyl or RuO4 too far uphill, by about half of its enthalpy's mean size, so a lack of growth, or etching, may be false even where they agree.", "doubt": "The precursor's carbon has no sink in the model's main runs, so any that stays shuts the face, and limits the growth by assumption. A lack of deposition by the precursor alone, or a window's upper end, is therefore no sign that it's stable. In the other limit, if its carbon can also become graphite with no barrier, which may be too easy, the precursor alone first goes on depositing at 100 °C in rev-vdW-DF2. Only bare C atoms and chains become graphite, so any other fragments can jam the face, and delay that by over 100 K. Near or below the simulated amounts of NH* and N*, DFT's layers rebuild the face or react, so their saturation is unsure, and a real face may go on reacting.", "rev-vdW-DF2": {"outcomes": {"50 to 75 °C": "no growth of W, with solid C favoured", "100 to 650 °C": "no growth of W, with solid WC favoured"}, "°C": [100, 150, 200, 250, 300, 350, 400], "W in a cycle": [0, 0, 0, 0, 0, 0, 0.0062], "W from the precursor alone, with no sink for its carbon": [0, 0, 0, 0, 0, 0, 0], "W from the precursor alone, if its residues can form solids, and its carbon graphite, with no barrier": [0.99, 6.3, 6.4, 5.9, 5.5, 5.4, 5.5], "C left in broken ligands by its first dose": [14, 14, 13, 13, 14, 14, 14], "at_400_°C_where_the_cycles_give_no_growth": {"left_on_each_nm2": {"N*": 7.8, "C2*": 7.0, "C*": 0.075}, "most_limiting_step": "NH3* + N* → NH2* + NH*, in the dose and purge of NH3. Its barrier on the bare face is 0.54 eV. Made ten times faster both ways, it raises the growth a few cycles later from 0.0062 to 0.021, the most of 27 tried that pile up no residue. Over the last 20 of 200 more cycles the mean growth is 0.021 with that haste, and 0.0062 without."}}, "r²SCAN+rVV10": {"outcomes": {"50 to 100 °C": "no growth of W, with solid C favoured", "125 to 650 °C": "no growth of W, with solid WC favoured"}, "°C": [100, 150, 200, 250, 300, 350, 400], "W in a cycle": [0, 0, 0, 0, 0, 0, 0], "W from the precursor alone, with no sink for its carbon": [0, 0, 0, 0, 0, 0, 0], "W from the precursor alone, if its residues can form solids, and its carbon graphite, with no barrier": [0.026, 2.0, 8.6, 8.2, 7.7, 7.4, 7.4], "C left in broken ligands by its first dose": [14, 14, 14, 14, 14, 14, 14], "at_400_°C_where_the_cycles_give_no_growth": {"left_on_each_nm2": {"N*": 8.8, "C2*": 7.0}, "most_limiting_step": "CH2CH* + H* → C2H4*, in the dose and purge of H2. Its barrier on the bare face is 1.08 eV. Made ten times faster both ways, it raises the growth a few cycles later from 0.0018 to 0.0034, the most of 30 tried that pile up no residue. Over the last 20 of 200 more cycles the mean growth is 0.0034 with that haste, and 0.0018 without."}}, "optB88-vdW": {"outcomes": {"50 to 100 °C": "no growth of W, with solid C favoured", "125 to 650 °C": "no growth of W, with solid WC favoured"}, "°C": [100, 150, 200, 250, 300, 350, 400], "W in a cycle": [0, 0, 0, 0, 0, 0, 0.01], "W from the precursor alone, with no sink for its carbon": [0, 0, 0, 0, 0, 0, 0], "W from the precursor alone, if its residues can form solids, and its carbon graphite, with no barrier": [0.73, 4.9, 5.8, 5.2, 4.7, 4.4, 4.3], "C left in broken ligands by its first dose": [13, 14, 13, 13, 14, 14, 14], "at_400_°C_where_the_cycles_give_no_growth": {"left_on_each_nm2": {"N*": 7.8, "C2*": 6.9, "C*": 0.15}, "most_limiting_step": "NH3* + N* → NH2* + NH*, in the dose and purge of NH3. Its barrier on the bare face is 0.56 eV. Made ten times faster both ways, it raises the growth a few cycles later from 0.01 to 0.049, the most of 29 tried that pile up no residue. Over the last 20 of 200 more cycles the mean growth is 0.049 with that haste, and 0.01 without."}}, "RPBE": {"outcomes": {"50 to 650 °C": "no growth of W"}, "°C": [100, 150, 200, 250, 300, 350, 400], "W in a cycle": [0, 0, 0, 0, 0, 0, 0], "W from the precursor alone, with no sink for its carbon": [0, 0, 0, 0, 0, 0, 0], "W from the precursor alone, if its residues can form solids, and its carbon graphite, with no barrier": [0, 0, 0, 0, 0, 0, 0], "C left in broken ligands by its first dose": [0, 0, 0, 0, 0, 0, 0.0089], "at_400_°C_where_the_cycles_give_no_growth": {"left_on_each_nm2": {"N*": 7.2, "C2*": 0.28, "C*": 0.13, "CN*": 0.095}, "most_limiting_step": "The face is still slowly filling with C, of which the doses remove less than they bring."}}, "rev-vdW-DF2, if every adsorbate crowds every other": {"50 to 225 °C": "no growth of W, with solid WC favoured", "250 °C": "no growth of W, with solid C favoured", "275 to 325 °C": "no growth of W, with solid WC favoured", "350 to 375 °C": "no growth of W, with solid C favoured", "400 to 650 °C": "no growth of W, with solid WC favoured"}}, "one_simulated_cycle": {"about": "Cycle 5 of rev-vdW-DF2's simulation at 400 °C, on each nm². Only the largest amounts are given.", "doses": [{"dose": "W(CH3)6", "gases_given_off_less_taken_up": {"N2(g)": 0.057, "H2(g)": 0.056, "W(CH3)6(g)": -0.0062}, "left_after_its_purge": {"N*": 7.7, "C2*": 7.0}}, {"dose": "NH3", "gases_given_off_less_taken_up": {"H2(g)": 57, "NH3(g)": -38, "N2(g)": 19, "HCN(g)": 0.03}, "left_after_its_purge": {"N*": 8.2, "C2*": 7.0, "C*": 0.064}}, {"dose": "H2", "gases_given_off_less_taken_up": {"N2(g)": 0.2, "H2(g)": -0.0076}, "left_after_its_purge": {"N*": 7.8, "C2*": 7.0, "C*": 0.075}}]}, "simulated_window_up_to_400_°C": {"rev-vdW-DF2": "none", "r²SCAN+rVV10": "none", "optB88-vdW": "none", "RPBE": "none", "agreement": "No functional has one.", "rev-vdW-DF2, if every adsorbate crowds every other": "none"}}